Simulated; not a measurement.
{"formula": "Ti3Rh2Cu", "space_group": "Cmmm", "property": "orbital make-up of the electronic states", "method": {"name": "r²SCAN, with Löwdin's projections of the states", "program": "our DFT code", "known_error": "In our tests on 61 crystals, our DFT code and VASP agreed within 0.05 eV on a centre and 1 point on a share nine times in ten, but another choice of orbitals often changes a share by 10 to 60% of itself, and typically moves a centre by 0.1 eV, or by 0.3 for an early metal's d and 0.7 for a metal's p."}, "notes": ["Our DFT code projects the states on free atoms' orbitals, made orthogonal by Löwdin's method, and our own script averages over energy, so counts and shares are approximate.", "A shell's centre is the mean energy of the middle 80% of its filled states, over all its element's atoms, and its marks are the means around their 10% and 90% points. Its count includes its share of the bonds, so a formally empty shell has one too.", "Energies are from the Fermi level, and states are counted down to −12 eV, or −17 for Ti 3d. A shell may have gaps between its marks, so its centre is a mean and needn't be a level. Weight in a distant band can pull a mark far out, and the centre too.", "Densities of states are of both spins, and are converged to about 5%, except beside narrow peaks and in dips. Those at the Fermi level are averaged over about 0.1 eV, so beside a steep edge they take in its tail.", "The rest of the states lies in shells that aren't named, such as most elements' outer s, or in no orbital, as between the atoms. Most metals' empty p shells aren't projected on, so their neighbours' counts and shares take in part of that weight."], "structure": {"cell": {"a": 4.368, "b": 13.214, "c": 3.029}, "sites": [["Ti", "2a", 0, 0, 0], ["Ti", "4i", 0, 0.3367, 0], ["Rh", "4j", 0, 0.1686, 0.5], ["Cu", "2c", 0.5, 0, 0.5]], "relaxed_in": "r²SCAN", "starting_structure": "a calculated one from the Alexandria database"}, "values": {"filled_shells": {"Ti 3d": {"electrons_per_atom": 2.8, "centre_eV": -2.43, "lower_mark_eV": -4.8, "upper_mark_eV": -0.3}, "Rh 4d": {"electrons_per_atom": 8.3, "centre_eV": -3.63, "lower_mark_eV": -4.9, "upper_mark_eV": -2.1}, "Cu 3d": {"electrons_per_atom": 9.7, "centre_eV": -3.56, "lower_mark_eV": -4.4, "upper_mark_eV": -2.4}}, "states_at_the_fermi_level_per_eV_per_atom": 0.72, "mean_states_per_eV_per_atom_in_ranges_from_the_fermi_level": {"−1.5 to 0 eV": 0.62, "−0.3 to 0 eV": 0.68, "0 to 0.3 eV": 1.01, "0 to 1.5 eV": 1.56}, "shares_at_the_fermi_level_percent": {"Ti 3d": 64, "Rh 4d": 22, "Cu 3d": 2, "the rest": 12}, "states_at_the_fermi_level_per_eV_per_atom_of_its_element": {"Ti 3d": 0.92, "Rh 4d": 0.46, "Cu 3d": 0.098}}, "ground_state": {"method": "r²SCAN", "program": "our DFT code", "energy_above_hull_meV_per_atom": 42, "magnetic_order": "none"}, "notes_on_the_results": {"notes": ["Within 1.5 eV of the Fermi level the density of states, per eV and atom and averaged over about 0.1 eV, is highest (1.95) at +0.75 eV. It stays above half of that from +0.12 to +1.48 eV. Within 1.5 eV of the Fermi level it is lowest (0.36) at −1.45 eV."]}, "run_times": {"this_property": ["Our DFT code, r²SCAN single point with density of states (6 atoms, 972 k-points, 5,632-point k-mesh for the density of states): 23 s on 16 vCPUs (AMD EPYC)."]}}